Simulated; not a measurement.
{"series": "Ions by the loss of EtCp from Ir(EtCp)(CO)ₙ, in the gas", "what_changes": "the number of CO ligands, n", "about": "These values are gathered from the members' own records, and the series may have further members that aren't given here. A pair of members is compared in the methods that have both. The methods disagree on it if two put it in opposite orders, each by more than any stated margin, and it's otherwise too close to tell if one is within that margin. Signs are counted likewise. A percentage is null where the mean size is within the margin. Agreement between methods doesn't show that they're right.", "quantities": [{"quantity": "the threshold at 0 K of dissociative attachment, with the electron on what is lost, in eV", "methods_and_checks": ["A threshold is the least energy that an electron has to bring for the parts at rest, with no barrier or resonance calculated, and a negative one means that the step gives out energy. Single points in PySCF, in a triple-zeta basis with diffuse functions (quadruple zeta for CCSD(T)), on ωB97X-D3(BJ) structures, with a shared spin–orbit shift and, unless the value is vertical, zero-point energy. A member may never have been made. Each ion has the lowest form that any start reached. Other isomers weren't searched for, and may lie lower. Thresholds of attachment aren't checked against measurements."], "members": [{"member": "e⁻ + Ir(EtCp) → Ir + EtCp⁻", "note": "The spin–orbit shift, which is only rough for a transition metal's ions, is 0.36 eV for this value.", "ωB97M-V": 1.24, "PBE0-D3(BJ)": 1.31, "r²SCAN-D4": 1.49, "B2GP-PLYP-D3(BJ)": 1.42, "CCSD(T)": 1.37}, {"member": "e⁻ + Ir(EtCp)(CO) → Ir(CO) + EtCp⁻", "note": "The singlet of Ir(EtCp)(CO) lies too close to its triplet to be sure of its spin.", "ωB97M-V": 1.54, "PBE0-D3(BJ)": 1.63, "r²SCAN-D4": 1.67, "B2GP-PLYP-D3(BJ)": 1.59}, {"member": "e⁻ + Ir(EtCp)(CO)2 → Ir(CO)2 + EtCp⁻", "ωB97M-V": 2.38, "PBE0-D3(BJ)": 2.54, "r²SCAN-D4": 2.51, "B2GP-PLYP-D3(BJ)": 2.72}], "agreement": {"margin": 0.05, "all methods": {"on_each_member's_sign": {"agree": 3, "disagree": 0}, "on_each_pair's_order": {"agree": 3, "disagree": 0}}, "PBE0-D3(BJ) against ωB97M-V": {"on_each_member's_sign": {"agree": 3, "disagree": 0}, "on_each_pair's_order": {"agree": 3, "disagree": 0}, "mean_difference": 0.107, "mean_absolute_difference_as_percent_of_the_mean_size": 6.2, "mean_absolute_difference_in_changes_between_members_as_percent_of_their_mean_size": 7.9}, "r²SCAN-D4 against ωB97M-V": {"on_each_member's_sign": {"agree": 3, "disagree": 0}, "on_each_pair's_order": {"agree": 3, "disagree": 0}, "mean_difference": 0.17, "mean_absolute_difference_as_percent_of_the_mean_size": 9.9, "mean_absolute_difference_in_changes_between_members_as_percent_of_their_mean_size": 10.5}, "B2GP-PLYP-D3(BJ) against ωB97M-V": {"on_each_member's_sign": {"agree": 3, "disagree": 0}, "on_each_pair's_order": {"agree": 3, "disagree": 0}, "mean_difference": 0.19, "mean_absolute_difference_as_percent_of_the_mean_size": 11.0, "mean_absolute_difference_in_changes_between_members_as_percent_of_their_mean_size": 25.4}}}, {"quantity": "the threshold at 0 K of dissociative ionisation, in eV", "methods_and_checks": ["A threshold is the least energy that an electron has to bring for the parts at rest, with no barrier or resonance calculated, and a negative one means that the step gives out energy. Single points in PySCF, in a triple-zeta basis with diffuse functions (quadruple zeta for CCSD(T)), on ωB97X-D3(BJ) structures, with a shared spin–orbit shift and, unless the value is vertical, zero-point energy. A member may never have been made. Each ion has the lowest form that any start reached. Other isomers weren't searched for, and may lie lower. The check that follows covers only the members that are marked as within it. On 16 measured thresholds of dissociative ionisation (of halomethanes, three hydrides and three carbonyls), ωB97M-V is off by a mean of 0.25 eV (2.1%), which passes the limit of 3% that was set beforehand, as do its trends."], "members": [{"member": "e⁻ + Ir(EtCp) → Ir⁺ + EtCp + 2 e⁻", "note": "The methods disagree on the spin of Ir⁺: the triplet is lower in ωB97M-V, by up to 0.13 eV. The relaxed Ir⁺ is taken as the quintet in every method. CCSD(T) is unsure, since its triples move it by 0.74 eV for this value. Its own record has more doubts.", "ωB97M-V": 11.77, "PBE0-D3(BJ)": 11.78, "r²SCAN-D4": 11.91, "B2GP-PLYP-D3(BJ)": 11.96, "CCSD(T)": 11.77}, {"member": "e⁻ + Ir(EtCp)(CO) → Ir(CO)⁺ + EtCp + 2 e⁻", "note": "The singlet of Ir(EtCp)(CO) lies too close to its triplet to be sure of its spin.", "ωB97M-V": 11.62, "PBE0-D3(BJ)": 11.81, "r²SCAN-D4": 11.97, "B2GP-PLYP-D3(BJ)": 12.08}, {"member": "e⁻ + Ir(EtCp)(CO)2 → Ir(CO)2⁺ + EtCp + 2 e⁻", "note": "The triplet of Ir(CO)2⁺ lies too close to its singlet to be sure of its spin.", "ωB97M-V": 12.53, "PBE0-D3(BJ)": 12.6, "r²SCAN-D4": 12.59, "B2GP-PLYP-D3(BJ)": 12.97}], "agreement": {"margin": 0.05, "all methods": {"on_each_member's_sign": {"agree": 3, "disagree": 0}, "on_each_pair's_order": {"agree": 2, "disagree": 1}}, "PBE0-D3(BJ) against ωB97M-V": {"on_each_member's_sign": {"agree": 3, "disagree": 0}, "on_each_pair's_order": {"agree": 2, "disagree": 0, "too_close_to_tell": 1}, "mean_difference": 0.09, "mean_absolute_difference_as_percent_of_the_mean_size": 0.8, "mean_absolute_difference_in_changes_between_members_as_percent_of_their_mean_size": 19.8}, "r²SCAN-D4 against ωB97M-V": {"on_each_member's_sign": {"agree": 3, "disagree": 0}, "on_each_pair's_order": {"agree": 2, "disagree": 1}, "mean_difference": 0.183, "mean_absolute_difference_as_percent_of_the_mean_size": 1.5, "mean_absolute_difference_in_changes_between_members_as_percent_of_their_mean_size": 31.9}, "B2GP-PLYP-D3(BJ) against ωB97M-V": {"on_each_member's_sign": {"agree": 3, "disagree": 0}, "on_each_pair's_order": {"agree": 2, "disagree": 1}, "mean_difference": 0.363, "mean_absolute_difference_as_percent_of_the_mean_size": 3.0, "mean_absolute_difference_in_changes_between_members_as_percent_of_their_mean_size": 29.7}}}, {"quantity": "the threshold at 0 K of dissociative attachment, with the electron on what remains, in eV", "methods_and_checks": ["A threshold is the least energy that an electron has to bring for the parts at rest, with no barrier or resonance calculated, and a negative one means that the step gives out energy. Single points in PySCF, in a triple-zeta basis with diffuse functions (quadruple zeta for CCSD(T)), on ωB97X-D3(BJ) structures, with a shared spin–orbit shift and, unless the value is vertical, zero-point energy. A member may never have been made. Each ion has the lowest form that any start reached. Other isomers weren't searched for, and may lie lower. Thresholds of attachment aren't checked against measurements."], "members": [{"member": "e⁻ + Ir(EtCp) → Ir⁻ + EtCp", "ωB97M-V": 1.51, "PBE0-D3(BJ)": 1.51, "r²SCAN-D4": 1.48, "B2GP-PLYP-D3(BJ)": 1.65, "CCSD(T)": 1.45}, {"member": "e⁻ + Ir(EtCp)(CO) → Ir(CO)⁻ + EtCp", "note": "The singlet of Ir(EtCp)(CO) lies too close to its triplet to be sure of its spin.", "ωB97M-V": 2.31, "PBE0-D3(BJ)": 2.05, "r²SCAN-D4": 1.97, "B2GP-PLYP-D3(BJ)": 1.84}, {"member": "e⁻ + Ir(EtCp)(CO)2 → Ir(CO)2⁻ + EtCp", "note": "ωB97M-V lies 0.31 eV outside the other functionals' range for this value, so the main value is unsure. In smaller compounds of transition metals where it did so, CCSD(T) usually lay towards the others.", "ωB97M-V": 2.42, "PBE0-D3(BJ)": 2.11, "r²SCAN-D4": 1.82, "B2GP-PLYP-D3(BJ)": 2.08}], "agreement": {"margin": 0.05, "all methods": {"on_each_member's_sign": {"agree": 3, "disagree": 0}, "on_each_pair's_order": {"agree": 2, "disagree": 1}}, "PBE0-D3(BJ) against ωB97M-V": {"on_each_member's_sign": {"agree": 3, "disagree": 0}, "on_each_pair's_order": {"agree": 3, "disagree": 0}, "mean_difference": -0.19, "mean_absolute_difference_as_percent_of_the_mean_size": 9.1, "mean_absolute_difference_in_changes_between_members_as_percent_of_their_mean_size": 34.1}, "r²SCAN-D4 against ωB97M-V": {"on_each_member's_sign": {"agree": 3, "disagree": 0}, "on_each_pair's_order": {"agree": 2, "disagree": 1}, "mean_difference": -0.323, "mean_absolute_difference_as_percent_of_the_mean_size": 15.5, "mean_absolute_difference_in_changes_between_members_as_percent_of_their_mean_size": 62.6}, "B2GP-PLYP-D3(BJ) against ωB97M-V": {"on_each_member's_sign": {"agree": 3, "disagree": 0}, "on_each_pair's_order": {"agree": 3, "disagree": 0}, "mean_difference": -0.223, "mean_absolute_difference_as_percent_of_the_mean_size": 15.2, "mean_absolute_difference_in_changes_between_members_as_percent_of_their_mean_size": 67.0}}}]}